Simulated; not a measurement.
{"formula": "Cu2InGe", "space_group": "P2_1/m", "property": "orbital make-up of the electronic states", "method": {"name": "r²SCAN, with Löwdin's projections of the states", "program": "our DFT code", "known_error": "In our tests on 61 crystals, our DFT code and VASP agreed within 0.05 eV on a centre and 1 point on a share nine times in ten, but another choice of orbitals often changes a share by 10 to 60% of itself, and typically moves a centre by 0.1 eV, or by 0.3 for an early metal's d and 0.7 for a metal's p."}, "notes": ["Our DFT code projects the states on free atoms' orbitals, made orthogonal by Löwdin's method, and our own script averages over energy, so counts and shares are approximate.", "A shell's centre is the mean energy of the middle 80% of its filled states, over all its element's atoms, and its marks are the means around their 10% and 90% points. Its count includes its share of the bonds, so a formally empty shell has one too.", "Energies are from the Fermi level, and states are counted down to −12 eV, or −17 for In 5s, In 5p, Ge 4s and Ge 4p. A shell may have gaps between its marks, so its centre is a mean and needn't be a level. Weight in a distant band can pull a mark far out, and the centre too.", "Densities of states are of both spins, and are converged to about 5%, except beside narrow peaks and in dips. Those at the Fermi level are averaged over about 0.1 eV, so beside a steep edge they take in its tail.", "The rest of the states lies in shells that aren't named, such as most elements' outer s, or in no orbital, as between the atoms. Most metals' empty p shells aren't projected on, so their neighbours' counts and shares take in part of that weight.", "These states are calculated without spin–orbit coupling, which would split In 5p."], "structure": {"cell": {"a": 4.069, "b": 5.023, "c": 6.516, "beta": 96.67}, "sites": [["Cu", "4f", 0.2116, 0.0013, 0.2104], ["In", "2e", 0.2486, 0.25, 0.5884], ["Ge", "2e", 0.6903, 0.25, 0.1059]], "relaxed_in": "r²SCAN", "starting_structure": "a calculated one from the Alexandria database"}, "values": {"filled_shells": {"Cu 3d": {"electrons_per_atom": 9.7, "centre_eV": -3.55, "lower_mark_eV": -4.6, "upper_mark_eV": -2.6}, "In 5s": {"electrons_per_atom": 1.3, "centre_eV": -5.34, "lower_mark_eV": -8.3, "upper_mark_eV": -1.3}, "In 5p": {"electrons_per_atom": 2.1, "centre_eV": -3.54, "lower_mark_eV": -8.6, "upper_mark_eV": -0.6}, "Ge 4s": {"electrons_per_atom": 1.6, "centre_eV": -8.47, "lower_mark_eV": -11.0, "upper_mark_eV": -2.2}, "Ge 4p": {"electrons_per_atom": 3.0, "centre_eV": -3.44, "lower_mark_eV": -7.0, "upper_mark_eV": -0.6}}, "states_at_the_fermi_level_per_eV_per_atom": 0.3, "mean_states_per_eV_per_atom_in_ranges_from_the_fermi_level": {"−1.5 to 0 eV": 0.4, "−0.3 to 0 eV": 0.33, "0 to 0.3 eV": 0.28, "0 to 1.5 eV": 0.29}, "shares_at_the_fermi_level_percent": {"Ge 4p": 37, "In 5p": 24, "Cu 3d": 16, "In 5s": 8, "Ge 4s": 4, "the rest": 10}, "states_at_the_fermi_level_per_eV_per_atom_of_its_element": {"Cu 3d": 0.097, "In 5s": 0.097, "In 5p": 0.29, "Ge 4s": 0.054, "Ge 4p": 0.45}}, "ground_state": {"method": "r²SCAN", "program": "our DFT code", "energy_above_hull_meV_per_atom": 66, "magnetic_order": "none"}, "notes_on_the_results": {"notes": ["Within 1.5 eV of the Fermi level the density of states, per eV and atom and averaged over about 0.1 eV, is highest (0.47) at −1.25 eV. Within 1.5 eV of the Fermi level it is lowest (0.24) at +0.65 eV."]}, "run_times": {"this_property": ["Our DFT code, r²SCAN single point with density of states (8 atoms, 378 k-points, 2,080-point k-mesh for the density of states): 30 s on 16 vCPUs (AMD EPYC)."]}}